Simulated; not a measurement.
{"formula": "C16H11BrO", "space_group": "Pc", "property": "refractive index and optical absorption", "method": {"name": "r²SCAN+rVV10 by independent particles, moved to HSE06's gap, without excitons, local fields, phonons or spin–orbit coupling", "program": "dft", "known_error": "In our tests on three crystals of molecules or rare-gas atoms the refractive index was 6 to 9% too high, partly because their relaxed cells are denser than the measured ones."}, "notes": ["Local fields, which are strong in a molecule or a molecular ion, would lower the index most along its bonds, and can halve the birefringence, though they hardly changed a carbonate's.", "The onsets rest on HSE06's gap, which is too narrow in such crystals, and leave out excitons, which lower a real edge and so take back much of that error, or reverse it. In our two tests, that gap lay 0.3 and 0.4 eV above the measured edge of absorption.", "Coordinates of k are in the reciprocal axes of the conventional cell.", "The remaining notes are on the crystal's structure and ground state.", "In a crystal of molecules, the gap in r²SCAN+rVV10 was typically 35 to 45% narrower than by G₀W₀ in our tests."], "structure": {"cell": {"a": 6.02, "b": 4.716, "c": 21.235, "beta": 100.77}, "sites": [["C", "2a", 0, -0.0003, 0], ["C", "2a", 0.0147, 0.2894, 0.9088], ["C", "2a", 0.0956, 0.406, 0.853], ["C", "2a", 0.1118, 0.0789, 0.9513], ["C", "2a", 0.4834, 0.2798, 0.7125], ["C", "2a", 0.5538, 0.3796, 0.6581], ["C", "2a", 0.6158, 0.0837, 0.7511], ["C", "2a", 0.6996, 0.3401, 0.9632], ["C", "2a", 0.741, 0.3652, 0.3622], ["C", "2a", 0.7579, 0.2955, 0.6424], ["C", "2a", 0.7957, 0.1304, 0.0058], ["C", "2a", 0.8192, 0.0156, 0.2358], ["C", "2a", 0.8107, 0.4193, 0.9142], ["C", "2a", 0.8877, 0.0973, 0.6812], ["C", "2a", 0.9294, 0.3747, 0.3247], ["C", "2a", 0.9611, 0.2276, 0.2726], ["H", "2a", 0.0452, 0.0246, 0.6687], ["H", "2a", 0.0695, 0.166, 0.5334], ["H", "2a", 0.1158, 0.2782, 0.2553], ["H", "2a", 0.2695, -0.02, 0.9454], ["H", "2a", 0.3277, 0.352, 0.7256], ["H", "2a", 0.5569, 0.0116, 0.7934], ["H", "2a", 0.5404, 0.4375, 0.9682], ["H", "2a", 0.5771, 0.4228, 0.3332], ["H", "2a", 0.7199, 0.1557, 0.3825], ["H", "2a", 0.7102, 0.0669, 0.0441], ["H", "2a", 0.8127, 0.3815, 0.6006], ["O", "2a", 0.2655, 0.3314, 0.8332], ["Br", "2a", 0.3598, 0.373, 0.1023]], "relaxed_in": "r²SCAN+rVV10", "starting_structure": "a measured one from the Crystallography Open Database"}, "values": {"refractive_index_at_long_wavelengths": 1.95, "electronic_permittivity": 3.8, "refractive_index_at_589_nm": 2.1, "refractive_index_at_589_nm_by_polarisation": {"along a": 1.99, "along b": 2.11, "perpendicular to the ab plane": 2.18}, "birefringence_at_long_wavelengths": 0.111, "birefringence_at_589_nm": 0.189, "abbe_number": 6.1, "onset_of_direct_absorption_at_1_per_μm_eV": 3.04, "onset_above_band_gap_eV": 0.26, "onset_of_direct_absorption_at_10_per_μm_eV": 3.07, "direct_absorption_at_589_nm_per_μm": 0, "efficiency_of_an_ideal_solar_cell_0.5_μm_thick_by_direct_absorption_percent": 3.5}, "ground_state": {"method": "r²SCAN+rVV10", "program": "dft", "energy_above_hull_meV_per_atom": 199, "magnetic_order": "none"}, "notes_on_the_results": {"notes": ["Every transition is moved up by 0.66 eV, which makes the least direct gap 3.04 eV, as in HSE06. The band gap in HSE06 is 2.79 eV, and without phonons nothing is absorbed between the two.", "The transition across r²SCAN+rVV10's least direct gap, at the zone-boundary point k = (0, 0.5, 0), is allowed: its Kane energy 2|p|²/m is 1.46 eV, as a mean over polarisations. That is summed over the 2 transitions within about 0.03 eV of the lowest. Another strong transition lies only 0.05 eV higher, and isn't counted.", "The polarisations' onsets lie close together: their spread, from where one reaches 1 per μm to where all do, is 0.06 eV.", "Up to 10 eV, the mean ε₂, smoothed by 0.1 eV, has 5 peaks, of which the lowest in energy and the most prominent are 5.5 at 3.2 eV, 2.5 at 4.4 eV, 3.9 at 6.0 eV and 2.1 at 7.4 eV.", "Sunlight (AM1.5G) offers 3.2 mA/cm² above the band gap of 2.79 eV, of which a film 500 nm thick on a mirror, with no reflection at its front, absorbs 1.5 by direct transitions. With only the radiative loss of a perfect absorber with that gap, a film's efficiency would be 3.5%."]}, "run_times": {"this_property": ["HSE06 single point with band energies (58 atoms, 18 k-points, bands at 6 k-points): 74 s on 32 vCPUs (Intel Xeon).", "r²SCAN+rVV10 single point with independent-particle optics (58 atoms, 32 k-points, 16-point k-mesh for the optics, 230 bands, k·p interpolation between the k-points): 42 s on 16 vCPUs (AMD EPYC).", "r²SCAN+rVV10 single point with independent-particle optics (58 atoms, 32 k-points, 1 k-point for the optics, 76 empty bands): 26 s on 16 vCPUs (AMD EPYC).", "Together these used 58 vCPU-minutes."]}}